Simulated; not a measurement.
{"formula": "SrSn(AsO4)2", "space_group": "P-3", "property": "relaxed structure and formation energy", "method": {"name": "r²SCAN", "program": "dft", "known_error": "On oxides and halides in our tests, it missed measured formation enthalpies by 0.07 eV per atom and volumes by 1% on average. Its competing phases and elements may have used any of our builds. Put on one zero, their energies agreed within 0.13 meV per atom in nine of ten, but about one magnetic run in fifty ended in another state."}, "notes": ["A learned potential took the relaxation's first steps, and DFT finished it. No distortion of lower symmetry was looked for, except any that an order of spins or orbitals brings, so the crystal may be unstable against one.", "The values with spin–orbit coupling rest on a further run, with no atom moved. All the others leave it out.", "The hull is built from a list of measured and predicted phases of these elements, in the same method. Most of those were relaxed by a learned potential and then loosely by DFT, which in a few left the potential's cell as it was.", "A label such as O1 counts that element's sites, in the structure's order.", "Our list of phases has no other structure of this formula, so none was compared.", "The gap in r²SCAN is typically 20 to 30% too narrow, by our tests."], "structure": {"cell": {"a": 5.056, "c": 7.493}, "sites": [["Sr", "1a", 0, 0, 0], ["Sn", "1b", 0, 0, 0.5], ["As", "2d", "1/3", "2/3", 0.2568], ["O", "2d", "1/3", "2/3", 0.0361], ["O", "6g", 0.0376, 0.3284, 0.3271]], "relaxed_in": "r²SCAN", "before_relaxation": {"source": "a calculated one from the Alexandria database", "space_group": "P-3", "cell": {"a": 5.15, "c": 7.649}, "sites": [["Sr", "1a", 0, 0, 0], ["Sn", "1b", 0, 0, 0.5], ["As", "2d", "1/3", "2/3", 0.2587], ["O", "2d", "1/3", "2/3", 0.0385], ["O", "6g", 0.0374, 0.3256, 0.3267]]}}, "values": {"formation_energy_eV_per_atom": -1.862, "energy_above_hull_meV_per_atom": 56, "cohesive_energy_eV_per_atom": 4.66, "band_gap_eV": 3.45, "gap_is_direct": false, "least_direct_gap_eV": 3.65, "density_g_per_cm3": 4.85, "volume_Å3_per_atom": 13.82, "magnetic_order": "none", "formation_energy_with_spin_orbit_eV_per_atom": -1.859, "band_gap_with_spin_orbit_eV": 3.45, "least_direct_gap_with_spin_orbit_eV": 3.63, "dimensions_of_bonding": 3, "is_polar": false, "nearest_neighbours_Å": {"As–O": 1.65, "Sn–O": 2.04, "Sr–O": 2.91}, "neighbours": {"Sr": "12 O (6 at 2.91 and 6 at 2.93 Å) [SrO₁₂ cuboctahedron]", "Sn": "6 O at 2.04 Å [SnO₆ octahedron, angles 84 to 96°]", "As": "4 O (1 at 1.65 and 3 at 1.70 Å) [AsO₄ tetrahedron]", "O1": "1 As at 1.65 Å and 3 Sr at 2.93 Å", "O2": "1 As at 1.70 Å, 1 Sn at 2.04 Å (As–O–Sn 134°) and 1 Sr at 2.91 Å"}, "shortest_distances_of_other_pairs_Å": {"Sr–Sn": 3.75}, "lowest_mixture_of_other_formulas": [{"formula": "SrAs2O6", "space_group": "P6_3/mcm", "share_of_atoms": 0.75, "formation_energy_eV_per_atom": -1.934, "structure_is_from": "the Materials Project"}, {"formula": "SnO2", "space_group": "P4_2/mnm", "share_of_atoms": 0.25, "formation_energy_eV_per_atom": -1.869, "structure_is_from": "the Materials Project"}], "energy_above_that_mixture_meV_per_atom": 56}, "notes_on_the_results": {"notes": ["Through its 12 O, Sr shares faces with 2 Sn, and edges with 6 Sr and 6 As. Through its 6 O, Sn shares faces with 2 Sr, and corners with 6 As. Through its 4 O, As shares edges with 3 Sr, and corners with 3 Sn.", "The formation energy is relative to fcc Sr (ferromagnetic in r²SCAN, unlike the real metal; the moments lower that metal by about 8 meV per Sr atom), grey Sn, black As (not its usual form) and O₂ molecules.", "No moments survive from a start with parallel spins.", "The band gap is indirect, from a point near k = (0.33, 0.33, 0.18) to Γ. The least direct gap lies at Γ. Here k is in the reciprocal axes of the conventional cell."]}, "run_times": {"relaxation_and_ground_state": ["The learned potential PET-MAD, first guess at the structure, which DFT may not use (12 atoms): 16 s on 4 vCPUs (AMD EPYC).", "r²SCAN single point, 3 runs (12 atoms): from 6 s (36 k-points) to 14 s (288 k-points) on 4 vCPUs (AMD EPYC), summing to 30 s.", "r²SCAN relaxation (12 atoms, 75 k-points, 7 steps): 9 s on 4 vCPUs (AMD EPYC).", "r²SCAN single point with band energies, 3 runs (12 atoms, 75 k-points): from 7 s (bands at 21 k-points) to 14 s (bands at 69 k-points) on 4 vCPUs (AMD EPYC), summing to 29 s.", "r²SCAN+SOC single point with band energies (12 atoms, 36 k-points, bands at 10 k-points): 10 s on 16 vCPUs (AMD EPYC).", "Together these used 8.3 vCPU-minutes."]}}